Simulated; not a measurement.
{"property": "migration barrier, by several methods", "host": "AlN", "host_structure": "wurtzite", "defect": "interstitial Au", "charge": -1, "unpaired_electrons": 0, "definition": "The highest point of the lowest path that was found on which the guest can travel without end in at least one direction, counted from the defect's lowest form (a form is a relaxed local minimum), at a fixed charge and spin. As for diffusion in equilibrium, the path needn't pass through that form, though a guest that starts there has to get out of it first. The guest may take a host atom's site while that atom stays beside it (within 3.3 Å for the lowest form, unless the path has a lower one, and about 4.7 Å on the way, or 0.3 Å more in the larger cell). It leaves out the energy to form the defect, and any trapping at others. That path is r²SCAN's, for travel within the (0 0 1) plane. A rough first look in r²SCAN tried the charges +3, +1 and −1. This one was taken as the lowest of those over part of the gap. It needn't be the stable one at a given Fermi level.", "in_every_method": "The structures are r²SCAN's, in fixed supercells on the host's r²SCAN lattice, and the other methods' values are at those. A method shares the doubts of those that it builds on. There is no zero-point, thermal or spin–orbit term, and the two functionals have no added dispersion term. The values are for supercells with no spin polarisation, and a state with opposite moments on two parts of the defect can be lower. A charged cell has a uniform background, and no correction, which would nearly cancel in a barrier.", "check_against_measurements": "Only the two functionals were set against measurements of anything like this defect. The search can miss a lower form or path, which no later method would mend, and a measured barrier can include trapping or be along a harder direction.", "methods": [{"method": "r²SCAN", "program": "dft", "how": "Plane-wave PAW DFT, on the host's r²SCAN lattice, with the supercell fixed and all atoms free. Forms were relaxed from many starts and joined by climbing-image elastic bands, in r²SCAN at 420 eV, in 96 sites with one mean-value k-point. The search then went on from its low forms and hops in 300 sites with the Γ point. In all it took 87 relaxations and 62 bands in r²SCAN. r²SCAN's barrier is from single points on the deciding structures, at 520 eV with one mean-value k-point. Those runs were made earlier, and aren't among the times below.", "known_error": "It missed 10 loosely measured barriers of interstitials, most in nitrides, by 0.43 eV on average (at worst 1.15 too low).", "barrier_eV": 0.47}, {"method": "HSE06", "program": "dft", "how": "r²SCAN's value, plus the change from r²SCAN to HSE06 in self-consistent single points, in 96 sites at 520 eV with one mean-value k-point.", "known_error": "With its own structures it did about as well as r²SCAN on those.", "barrier_eV": 0.46}, {"method": "RPA+ on r²SCAN's orbitals", "program": "dft", "how": "r²SCAN's value, plus the change from r²SCAN to exact exchange with random-phase correlation and a local short-range correction, evaluated once on r²SCAN's orbitals. That is for the whole cell of 96 sites at 500 eV, without the cores' correlation, at the one k-point (½, ½, 0).", "known_error": "It wasn't checked on this sort of defect, and was no nearer than r²SCAN to other guests' measured barriers. Another k-point moved its change by up to 0.24 eV in a test with a small gap, and by 0.03 or less in four others.", "barrier_eV": 0.55, "each_run_with_its_scf": ["8.2 minutes on 32 vCPUs, with 18 GiB", "9.1 minutes on 32 vCPUs, with 18 GiB"]}, {"method": "RPA+ on HSE06's orbitals", "program": "dft", "how": "HSE06's value, plus the change from HSE06 to exact exchange with random-phase correlation and a local short-range correction, evaluated once on HSE06's orbitals. That is for the whole cell of 96 sites at 500 eV, without the cores' correlation, at the one k-point (½, ½, 0).", "known_error": "It wasn't checked on this sort of defect, and was no nearer than r²SCAN to other guests' measured barriers. Other k-points moved its change by up to 0.05 eV in five hops in Si and Ge.", "barrier_eV": 0.55, "each_run_with_its_scf": ["10.3 minutes on 32 vCPUs, with 25 GiB", "10.2 minutes on 32 vCPUs, with 25 GiB"]}, {"method": "CCSD(T) embedded in RPA+", "program": "dft", "how": "The value in RPA+ on HSE06's orbitals, plus the change when coupled cluster with singles, doubles and perturbative triples replaces it for 60 electrons on and around 1 Au, 5 N and 8 Al, in the same cell and at the same k-point. It keeps about 8 to 11 virtual natural orbitals for each occupied one, with an MP2 correction for more. The rest of the crystal stays in RPA+.", "known_error": "It wasn't checked on this sort of defect, and was no nearer than r²SCAN to other guests' measured barriers. A larger region or more virtual orbitals moved it by up to 0.03 eV in five simple closed-shell hops.", "barrier_eV": 0.54, "each_run_with_its_scf_and_rpa": ["30.6 minutes on 32 vCPUs, with 40 GiB", "34.1 minutes on 32 vCPUs, with 40 GiB"]}], "warnings_in_those_runs": {"correlation_precision": "With these settings, the correlated method runs partly below double precision."}, "structures": {"about": "r²SCAN's places in the smaller cell, in Å, of the atoms near the change, at the minimum and then at the saddle, where like atoms are paired by nearness. The saddle needn't lie beside the minimum, so the arrows needn't show a single hop, and an atom's periodic image may be nearer to the guest than the place that is shown. A star marks CCSD(T)'s region.", "unit_cell_ang": [[3.107, 0.0, 0.0], [-1.553, 2.69, 0.0], [0.0, 0.0, 4.978]], "supercell_ang": [[0.0, 0.0, 9.957], [0.0, 10.762, 0.0], [-9.32, 5.381, 0.0]], "atoms": ["Au* 0.00 0.00 0.00 → -0.14 -0.33 0.03", "N* -0.90 -2.37 0.97 → -0.89 -2.36 1.40", "Al* -0.83 -2.21 -1.04 → -0.83 -2.16 -1.37", "Al* -0.91 -4.15 1.47 → -0.90 -4.17 1.54", "Al* -2.46 -1.42 1.47 → -2.47 -1.41 1.54", "Al* 0.68 -1.51 1.73 → 0.74 -1.54 1.83", "N* -2.48 -1.43 -1.63 → -2.53 -1.43 -1.73", "N* 0.74 -1.64 -1.99 → 0.81 -1.62 -2.13", "N* -0.90 -4.08 -1.58 → -0.90 -4.05 -1.61", "N* 0.73 0.42 1.96 → 0.74 0.41 1.86", "Al* 0.62 0.35 -2.09 → 0.64 0.32 -2.01", "Al* -0.96 1.35 1.73 → -0.95 1.32 1.67", "Al* -0.97 -2.38 3.96 → -0.98 -2.38 3.85", "Al* -2.33 0.38 -1.04 → -2.37 0.36 -1.06", "N -2.50 0.41 0.97 → -2.51 0.41 0.95", "N -1.05 1.46 -1.99 → -1.00 1.41 -1.90", "N -0.90 -4.16 3.37 → -0.90 -4.22 3.43", "N -2.47 -1.43 3.36 → -2.53 -1.38 3.43", "N -0.99 -2.36 -4.14 → -0.99 -2.35 -4.19", "Al -2.48 -1.43 -3.51 → -2.51 -1.42 -3.60", "Al -0.90 -4.10 -3.47 → -0.90 -4.10 -3.53", "N 0.67 -1.56 3.64 → 0.71 -1.51 3.73", "Al 2.19 -2.31 -1.06 → 2.18 -2.30 -1.07", "N -2.47 -5.01 0.88 → -2.45 -5.01 0.88", "N 0.65 -5.03 0.88 → 0.64 -5.03 0.88", "N 2.18 -2.32 0.90 → 2.20 -2.32 0.91", "Al 0.68 -1.58 -3.83 → 0.71 -1.53 -3.98", "N -4.01 -2.31 0.88 → -3.99 -2.31 0.87", "Al 2.28 1.32 1.68 → 2.29 1.32 1.64", "Al 0.65 -4.99 -1.01 → 0.65 -4.98 -1.01", "N 2.25 1.30 -1.82 → 2.24 1.30 -1.77", "Al -4.00 -2.31 -1.01 → -4.01 -2.31 -1.03", "Al -2.45 -4.98 -1.01 → -2.44 -4.97 -1.01"]}, "run_times": ["r²SCAN single point, in the DFT code, 2 runs (97 atoms): 7 to 8 s each on 16 vCPUs (AMD EPYC).", "HSE06 single point, in the DFT code, 2 runs (97 atoms): 32 s each on 16 vCPUs (AMD EPYC).", "RPA+ single point on r²SCAN's orbitals, in the DFT code, 2 runs (97 atoms): 491 to 548 s each on 32 vCPUs (AMD EPYC).", "RPA+ single point on HSE06's orbitals, in the DFT code, 2 runs (97 atoms): 612 to 622 s each on 32 vCPUs (AMD EPYC).", "CCSD(T) within RPA+ single point on HSE06's orbitals, in the DFT code, 2 runs (97 atoms): 1,836 to 2,050 s each on 32 vCPUs (AMD EPYC)."]}